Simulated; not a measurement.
{"formula": "CaLaAuSe3", "space_group": "P2_1/m", "property": "Bader charges", "method": {"name": "r²SCAN+rVV10, with Bader's analysis of the density", "program": "our DFT code", "known_error": "In our tests on over 100 crystals, our DFT code's and VASP's mean charges of an element differed by 0.01 e in the median, and by about 0.3 e at most, in perchlorates, where our DFT code's match a calculation with all the electrons."}, "notes": ["Sites are numbered by element in the order of the structure's list, and are given only where an element's atoms differ by 0.05 e or more.", "A Bader charge is not an oxidation state: in a salt it's usually smaller, and in an alloy it also counts how the atoms share the space.", "Our own script averages the atoms' charges, and gives any maximum of the density on a bond between two like atoms of a non-metal or metalloid to those atoms.", "The values leave out spin–orbit coupling."], "caution": "The crystal's structure or ground state is in some doubt; see the notes after the results.", "structure": {"cell": {"a": 7.907, "b": 4.137, "c": 9.89, "beta": 103.64}, "sites": [["Ca", "2e", 0.2635, 0.25, 0.2974], ["La", "2e", 0.7052, 0.25, 0.1655], ["Au", "2e", 0.1193, 0.25, 0.5731], ["Se", "2e", 0.0202, 0.25, 0.8109], ["Se", "2e", 0.5766, 0.25, 0.8542], ["Se", "2e", 0.6867, 0.25, 0.468]], "relaxed_in": "r²SCAN+rVV10", "starting_structure": "a calculated one from the Open Quantum Materials Database"}, "values": {"mean_charges_e": {"Ca": 1.52, "La": 1.81, "Au": -0.17, "Se": -1.05}, "charges_of_unlike_sites_e": {"Se1": -1.06, "Se2": -1.31, "Se3": -0.79}, "mean_basin_volumes_Å3": {"Ca": 14.3, "La": 21.2, "Au": 22.6, "Se": 33.0}}, "ground_state": {"method": "r²SCAN+rVV10", "program": "our DFT code", "energy_above_hull_meV_per_atom": 136, "magnetic_order": "none"}, "notes_on_the_results": {"notes": ["The remaining notes are on the crystal's structure and ground state.", "In r²SCAN+rVV10, a gap as narrow as this crystal's is often half the real one, or less."]}, "run_times": {"this_property": ["Our DFT code, r²SCAN+rVV10 single point with Bader charges (12 atoms, 280 k-points): 20 s on 16 vCPUs (AMD EPYC)."]}}